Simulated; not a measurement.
{"series": "Selective deposition: a molecule's loss from a layer of SiMe₂(NMe₂)₂ [bis(dimethylamino)dimethylsilane] on wurtzite CoO(0001) with 5.7 bridging OH per nm² (a model of cobalt's native oxide), by each co-reactant", "what_changes": "the co-reactant", "about": "These values are gathered from the members' own records, and the series may have further members that aren't given here. A pair of members is compared in the methods that have both. The methods disagree on it if two put it in opposite orders, each by more than any stated margin, and it's otherwise too close to tell if one is within that margin. Signs are counted likewise. A percentage is null where the mean size is within the margin. Agreement between methods doesn't show that they're right.", "quantities": [{"quantity": "the energy of the fastest reaction's top, from the reactants, in eV", "methods_and_checks": ["Each member is the first loss from one small, full layer, of a molecule from its better-held half (or of the nearest pairs, for a disulfide). A molecule's going back as it came is left out of the losses by heat. Which sorts were searched depends on what lies near those molecules, such as a proton of the face's, so a difference between members may be their packings' doing. A lower path, or another reaction altogether, may exist. Plane-wave PAW DFT on slabs in the DFT code. Learned potentials proposed the structures, r²SCAN+rVV10 converged them, and any other method is a single point on those. Energies have no zero-point terms. The fastest of the searched reactions is taken for each member, by transition-state theory at 250 °C and 10 Pa, so its sort can change along the series. No rate can exceed the gas's collisions with a site. A star marks what is bound to the surface, and an amorphous face is one small patch, whose sites may not be typical. A product can fall back until its by-product leaves, or until a further step uses it up, which is assumed to take a second. An H atom that splits off an arriving molecule on a metal is assumed not to return. This method's transition states missed our check against measurements: r²SCAN+rVV10 put 18 of 19, mostly of small molecules on silicon and metals, lower against the gas than experiments do, and was off by 0.38 eV on average (76% of their mean size, or 3.7 decades in a rate at 250 °C), and rev-vdW-DF2 by 0.30 eV (59%). A second check judged r²SCAN+rVV10's mean errors by pass marks that we fixed beforehand. Its measurements are mostly of small molecules, and its desorptions mostly of weakly bound ones, near 200 K. The 55 free-energy barriers to desorption from metals were 22% off, mostly too high, which passes, but is no better than guessing one value for all (rev-vdW-DF2 was 30% off, mostly too low, and misses). Without Au and Ag r²SCAN+rVV10's error is 32%, which would miss. The 31 on bare oxides and graphite were 18% off, which passes (rev-vdW-DF2 was 29% off, and misses). The 20 prefactors of desorption were 1.5 decades off, mostly too high, which only just passes, but is no better than guessing one value for all. The 16 free-energy barriers to a first reaction on metals were 26% off, mostly too low, which misses (rev-vdW-DF2 was 26% off, mostly too low, and misses). The 14 free-energy barriers to a layer's decomposition on metals were 51% off, mostly too high, which misses, and is no better than guessing one value for all (rev-vdW-DF2 was 50% off, and misses). The worst was four times too high, in a perfect layer that left its fragments no free site, and 3 more layers gave no value. The 10 chances that a precursor reacts at a collision were 4.2 decades off, too high in 8, which misses, and is no better than guessing one value for all (rev-vdW-DF2 was 4.0 decades off, too high in 8, and misses). About half of those references are our estimates from the dose that saturates a face, whereas the calculation is for its best site. The 12 chances that H₂ or CH₄ reacts at a collision with a metal were 1.6 decades off, too high in 12, which passes (rev-vdW-DF2 was 1.0 decades off, too high in 10, and passes). The 43 full layers' densities were 27% off, which misses. On metals the outcome was right for 42 of 43 molecules that react on heating, and 18 of 27 that leave whole, which misses. Another 5 of its slowest cases hadn't ended. No rate was checked for a precursor of Mo, Ru or Hf, on a native oxide, or for any precursor on a layer. These are calculated steps on ideal slabs, and no forecast of whether or where a film grows, even where the methods agree. A rule that we built on such steps called 22 of 50 published cases of selective deposition rightly (44%), where always saying “no selectivity” gets 25. On the cobalt oxide, rev-vdW-DF2 and optB88-vdW nearly close the slab's gap (to 0.1 and 0.2 eV, against 0.9 in r²SCAN+rVV10 and 2.6 in HSE06-D3(BJ)), so their values there deserve less trust. For two layers' loss by heat they put the products 0.4 to 1.1 eV (18 to 36%) below r²SCAN+rVV10's, where HSE06-D3(BJ) put them 0.3 eV above."], "members": [{"member": "H₂ [hydrogen]", "note": "C₄H₁₂NOSi* + H₂ → C₄H₁₃NOSi + H*. In r²SCAN+rVV10 its products lie 0.98 eV above that top, which can matter more to its rate.", "r²SCAN+rVV10": 0.71, "rev-vdW-DF2": 0.54, "optB88-vdW": 0.62, "HSE06-D3(BJ)": 0.74}, {"member": "H₂O [water]", "note": "C₄H₁₂NOSi* + H₂O → C₄H₁₃NOSi + OH*. In r²SCAN+rVV10 its products lie 0.79 eV above that top, which can matter more to its rate. The face has rearranged under the bound molecule, in that 1 of its Co–O bonds parted. The binding includes that, and no barrier to it was searched for.", "r²SCAN+rVV10": 0.11, "rev-vdW-DF2": 0.16, "optB88-vdW": 0.17, "HSE06-D3(BJ)": 0.27}], "agreement": {"margin": 0.03, "all methods": {"on_each_member's_sign": {"agree": 2, "disagree": 0}, "on_each_pair's_order": {"agree": 1, "disagree": 0}}, "rev-vdW-DF2 against r²SCAN+rVV10": {"on_each_member's_sign": {"agree": 2, "disagree": 0}, "on_each_pair's_order": {"agree": 1, "disagree": 0}, "mean_difference": -0.06, "mean_absolute_difference_as_percent_of_the_mean_size": 26.8, "mean_absolute_difference_in_changes_between_members_as_percent_of_their_mean_size": 36.7}, "optB88-vdW against r²SCAN+rVV10": {"on_each_member's_sign": {"agree": 2, "disagree": 0}, "on_each_pair's_order": {"agree": 1, "disagree": 0}, "mean_difference": -0.015, "mean_absolute_difference_as_percent_of_the_mean_size": 18.3, "mean_absolute_difference_in_changes_between_members_as_percent_of_their_mean_size": 25.0}, "HSE06-D3(BJ) against r²SCAN+rVV10": {"on_each_member's_sign": {"agree": 2, "disagree": 0}, "on_each_pair's_order": {"agree": 1, "disagree": 0}, "mean_difference": 0.095, "mean_absolute_difference_as_percent_of_the_mean_size": 23.2, "mean_absolute_difference_in_changes_between_members_as_percent_of_their_mean_size": 21.7}}}, {"quantity": "the fastest reaction's barrier from the bound molecule, in eV", "methods_and_checks": ["Each member is the first loss from one small, full layer, of a molecule from its better-held half (or of the nearest pairs, for a disulfide). A molecule's going back as it came is left out of the losses by heat. Which sorts were searched depends on what lies near those molecules, such as a proton of the face's, so a difference between members may be their packings' doing. A lower path, or another reaction altogether, may exist. Plane-wave PAW DFT on slabs in the DFT code. Learned potentials proposed the structures, r²SCAN+rVV10 converged them, and any other method is a single point on those. Energies have no zero-point terms. The fastest of the searched reactions is taken for each member, by transition-state theory at 250 °C and 10 Pa, so its sort can change along the series. No rate can exceed the gas's collisions with a site. A star marks what is bound to the surface, and an amorphous face is one small patch, whose sites may not be typical. A product can fall back until its by-product leaves, or until a further step uses it up, which is assumed to take a second. An H atom that splits off an arriving molecule on a metal is assumed not to return. This method's transition states missed our check against measurements: r²SCAN+rVV10 put 18 of 19, mostly of small molecules on silicon and metals, lower against the gas than experiments do, and was off by 0.38 eV on average (76% of their mean size, or 3.7 decades in a rate at 250 °C), and rev-vdW-DF2 by 0.30 eV (59%). A second check judged r²SCAN+rVV10's mean errors by pass marks that we fixed beforehand. Its measurements are mostly of small molecules, and its desorptions mostly of weakly bound ones, near 200 K. The 55 free-energy barriers to desorption from metals were 22% off, mostly too high, which passes, but is no better than guessing one value for all (rev-vdW-DF2 was 30% off, mostly too low, and misses). Without Au and Ag r²SCAN+rVV10's error is 32%, which would miss. The 31 on bare oxides and graphite were 18% off, which passes (rev-vdW-DF2 was 29% off, and misses). The 20 prefactors of desorption were 1.5 decades off, mostly too high, which only just passes, but is no better than guessing one value for all. The 16 free-energy barriers to a first reaction on metals were 26% off, mostly too low, which misses (rev-vdW-DF2 was 26% off, mostly too low, and misses). The 14 free-energy barriers to a layer's decomposition on metals were 51% off, mostly too high, which misses, and is no better than guessing one value for all (rev-vdW-DF2 was 50% off, and misses). The worst was four times too high, in a perfect layer that left its fragments no free site, and 3 more layers gave no value. The 10 chances that a precursor reacts at a collision were 4.2 decades off, too high in 8, which misses, and is no better than guessing one value for all (rev-vdW-DF2 was 4.0 decades off, too high in 8, and misses). About half of those references are our estimates from the dose that saturates a face, whereas the calculation is for its best site. The 12 chances that H₂ or CH₄ reacts at a collision with a metal were 1.6 decades off, too high in 12, which passes (rev-vdW-DF2 was 1.0 decades off, too high in 10, and passes). The 43 full layers' densities were 27% off, which misses. On metals the outcome was right for 42 of 43 molecules that react on heating, and 18 of 27 that leave whole, which misses. Another 5 of its slowest cases hadn't ended. No rate was checked for a precursor of Mo, Ru or Hf, on a native oxide, or for any precursor on a layer. These are calculated steps on ideal slabs, and no forecast of whether or where a film grows, even where the methods agree. A rule that we built on such steps called 22 of 50 published cases of selective deposition rightly (44%), where always saying “no selectivity” gets 25. On the cobalt oxide, rev-vdW-DF2 and optB88-vdW nearly close the slab's gap (to 0.1 and 0.2 eV, against 0.9 in r²SCAN+rVV10 and 2.6 in HSE06-D3(BJ)), so their values there deserve less trust. For two layers' loss by heat they put the products 0.4 to 1.1 eV (18 to 36%) below r²SCAN+rVV10's, where HSE06-D3(BJ) put them 0.3 eV above."], "members": [{"member": "H₂ [hydrogen]", "note": "C₄H₁₂NOSi* + H₂ → C₄H₁₃NOSi + H*. In r²SCAN+rVV10 its products lie 0.98 eV above that top, which can matter more to its rate.", "r²SCAN+rVV10": 0.76, "rev-vdW-DF2": 0.6, "optB88-vdW": 0.7, "HSE06-D3(BJ)": 0.81}, {"member": "H₂O [water]", "note": "C₄H₁₂NOSi* + H₂O → C₄H₁₃NOSi + OH*. In r²SCAN+rVV10 its products lie 0.79 eV above that top, which can matter more to its rate. The face has rearranged under the bound molecule, in that 1 of its Co–O bonds parted. The binding includes that, and no barrier to it was searched for.", "r²SCAN+rVV10": 0.67, "rev-vdW-DF2": 0.6, "optB88-vdW": 0.64, "HSE06-D3(BJ)": 0.73}], "agreement": {"margin": 0.03, "all methods": {"on_each_member's_sign": {"agree": 2, "disagree": 0}, "on_each_pair's_order": {"agree": 0, "disagree": 0, "too_close_to_tell": 1}}, "rev-vdW-DF2 against r²SCAN+rVV10": {"on_each_member's_sign": {"agree": 2, "disagree": 0}, "on_each_pair's_order": {"agree": 0, "disagree": 0, "too_close_to_tell": 1}, "mean_difference": -0.115, "mean_absolute_difference_as_percent_of_the_mean_size": 16.1, "mean_absolute_difference_in_changes_between_members_as_percent_of_their_mean_size": 100.0}, "optB88-vdW against r²SCAN+rVV10": {"on_each_member's_sign": {"agree": 2, "disagree": 0}, "on_each_pair's_order": {"agree": 1, "disagree": 0}, "mean_difference": -0.045, "mean_absolute_difference_as_percent_of_the_mean_size": 6.3, "mean_absolute_difference_in_changes_between_members_as_percent_of_their_mean_size": 33.3}, "HSE06-D3(BJ) against r²SCAN+rVV10": {"on_each_member's_sign": {"agree": 2, "disagree": 0}, "on_each_pair's_order": {"agree": 1, "disagree": 0}, "mean_difference": 0.055, "mean_absolute_difference_as_percent_of_the_mean_size": 7.7, "mean_absolute_difference_in_changes_between_members_as_percent_of_their_mean_size": 11.1}}}, {"quantity": "the fastest reaction's effective free-energy barrier G at 250 °C and 10 Pa, in eV, such that its rate for a site is (kT/h) exp(−G/kT)", "methods_and_checks": ["Each member is the first loss from one small, full layer, of a molecule from its better-held half (or of the nearest pairs, for a disulfide). A molecule's going back as it came is left out of the losses by heat. Which sorts were searched depends on what lies near those molecules, such as a proton of the face's, so a difference between members may be their packings' doing. A lower path, or another reaction altogether, may exist. Plane-wave PAW DFT on slabs in the DFT code. Learned potentials proposed the structures, r²SCAN+rVV10 converged them, and any other method is a single point on those. Energies have no zero-point terms. The fastest of the searched reactions is taken for each member, by transition-state theory at 250 °C and 10 Pa, so its sort can change along the series. No rate can exceed the gas's collisions with a site. A star marks what is bound to the surface, and an amorphous face is one small patch, whose sites may not be typical. A product can fall back until its by-product leaves, or until a further step uses it up, which is assumed to take a second. An H atom that splits off an arriving molecule on a metal is assumed not to return. This method's transition states missed our check against measurements: r²SCAN+rVV10 put 18 of 19, mostly of small molecules on silicon and metals, lower against the gas than experiments do, and was off by 0.38 eV on average (76% of their mean size, or 3.7 decades in a rate at 250 °C), and rev-vdW-DF2 by 0.30 eV (59%). A second check judged r²SCAN+rVV10's mean errors by pass marks that we fixed beforehand. Its measurements are mostly of small molecules, and its desorptions mostly of weakly bound ones, near 200 K. The 55 free-energy barriers to desorption from metals were 22% off, mostly too high, which passes, but is no better than guessing one value for all (rev-vdW-DF2 was 30% off, mostly too low, and misses). Without Au and Ag r²SCAN+rVV10's error is 32%, which would miss. The 31 on bare oxides and graphite were 18% off, which passes (rev-vdW-DF2 was 29% off, and misses). The 20 prefactors of desorption were 1.5 decades off, mostly too high, which only just passes, but is no better than guessing one value for all. The 16 free-energy barriers to a first reaction on metals were 26% off, mostly too low, which misses (rev-vdW-DF2 was 26% off, mostly too low, and misses). The 14 free-energy barriers to a layer's decomposition on metals were 51% off, mostly too high, which misses, and is no better than guessing one value for all (rev-vdW-DF2 was 50% off, and misses). The worst was four times too high, in a perfect layer that left its fragments no free site, and 3 more layers gave no value. The 10 chances that a precursor reacts at a collision were 4.2 decades off, too high in 8, which misses, and is no better than guessing one value for all (rev-vdW-DF2 was 4.0 decades off, too high in 8, and misses). About half of those references are our estimates from the dose that saturates a face, whereas the calculation is for its best site. The 12 chances that H₂ or CH₄ reacts at a collision with a metal were 1.6 decades off, too high in 12, which passes (rev-vdW-DF2 was 1.0 decades off, too high in 10, and passes). The 43 full layers' densities were 27% off, which misses. On metals the outcome was right for 42 of 43 molecules that react on heating, and 18 of 27 that leave whole, which misses. Another 5 of its slowest cases hadn't ended. No rate was checked for a precursor of Mo, Ru or Hf, on a native oxide, or for any precursor on a layer. These are calculated steps on ideal slabs, and no forecast of whether or where a film grows, even where the methods agree. A rule that we built on such steps called 22 of 50 published cases of selective deposition rightly (44%), where always saying “no selectivity” gets 25. On the cobalt oxide, rev-vdW-DF2 and optB88-vdW nearly close the slab's gap (to 0.1 and 0.2 eV, against 0.9 in r²SCAN+rVV10 and 2.6 in HSE06-D3(BJ)), so their values there deserve less trust. For two layers' loss by heat they put the products 0.4 to 1.1 eV (18 to 36%) below r²SCAN+rVV10's, where HSE06-D3(BJ) put them 0.3 eV above."], "members": [{"member": "H₂ [hydrogen]", "note": "C₄H₁₂NOSi* + H₂ → C₄H₁₃NOSi + H*. In r²SCAN+rVV10 its products lie 0.98 eV above that top, which can matter more to its rate. In r²SCAN+rVV10 that rate is 10^-6.6 s⁻¹.", "r²SCAN+rVV10": 2.03, "rev-vdW-DF2": 1.63, "optB88-vdW": 1.75, "HSE06-D3(BJ)": 2.08}, {"member": "H₂O [water]", "note": "C₄H₁₂NOSi* + H₂O → C₄H₁₃NOSi + OH*. In r²SCAN+rVV10 its products lie 0.79 eV above that top, which can matter more to its rate. In r²SCAN+rVV10 that rate is 10^-0.4 s⁻¹. The face has rearranged under the bound molecule, in that 1 of its Co–O bonds parted. The binding includes that, and no barrier to it was searched for.", "r²SCAN+rVV10": 1.4, "rev-vdW-DF2": 1.37, "optB88-vdW": 1.43, "HSE06-D3(BJ)": 1.54}], "agreement": {"margin": 0.05, "all methods": {"on_each_member's_sign": {"agree": 2, "disagree": 0}, "on_each_pair's_order": {"agree": 1, "disagree": 0}}, "rev-vdW-DF2 against r²SCAN+rVV10": {"on_each_member's_sign": {"agree": 2, "disagree": 0}, "on_each_pair's_order": {"agree": 1, "disagree": 0}, "mean_difference": -0.215, "mean_absolute_difference_as_percent_of_the_mean_size": 12.5, "mean_absolute_difference_in_changes_between_members_as_percent_of_their_mean_size": 58.7}, "optB88-vdW against r²SCAN+rVV10": {"on_each_member's_sign": {"agree": 2, "disagree": 0}, "on_each_pair's_order": {"agree": 1, "disagree": 0}, "mean_difference": -0.125, "mean_absolute_difference_as_percent_of_the_mean_size": 9.0, "mean_absolute_difference_in_changes_between_members_as_percent_of_their_mean_size": 49.2}, "HSE06-D3(BJ) against r²SCAN+rVV10": {"on_each_member's_sign": {"agree": 2, "disagree": 0}, "on_each_pair's_order": {"agree": 1, "disagree": 0}, "mean_difference": 0.095, "mean_absolute_difference_as_percent_of_the_mean_size": 5.5, "mean_absolute_difference_in_changes_between_members_as_percent_of_their_mean_size": 14.3}}}]}